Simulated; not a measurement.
{"formula": "Ca2NiCu3Sn4", "space_group": "P-4m2", "property": "optical response and colour of a metal", "method": {"name": "r²SCAN", "program": "dft", "known_error": "In our tests on 21 metals, its reflectance near 633 nm missed the measured one by 4 percentage points in the median, but by 19 to 28 in copper, TiN and AuAl₂, and in an earlier test by 38 in VN."}, "notes": ["The spectrum is that of independent particles, without local fields or spin–orbit coupling. The free electrons' damping isn't calculated, but taken as 0.1 eV. The transitions between bands are smeared by 0.1 eV, and their lifetimes, which would smooth peaks and dips, are left out.", "A reflectance is a flat surface's at normal incidence, and the colour is that of its mirror reflection in daylight. They and ε are means over polarisations. The film is free-standing and has that mean ε, and the sunlight is AM1.5G. The sphere is far smaller than the wavelength, and a value for a range is a mean over photon energy. The dip is the lowest clear local minimum from 390 to 750 nm, and its place is only rough.", "r²SCAN puts the filled d bands of Cu too high, so any transitions from them begin too low, in a true metal by some tenths of an eV.", "The lowest plasmon is taken as the first energy at which ε₁ rises through zero with an ε₂ under 2, or under 5 if that zero is sharp. The strongest peak of energy loss can lie far higher. Over 8 eV ε₁ often grazes zero, so the plasmon can be many eV wide, and another zero could have counted. Its energy hasn't been tested against measurement."], "values": {"unscreened_plasma_energy_of_free_electrons_eV": 5.37, "least_unscreened_plasma_energy_over_polarisations_eV": 3.52, "polarisation_of_plasmon_and_onset": "across c", "lowest_plasmon_eV": 12.98, "interband_onset_eV": null, "reflectance_percent": {"450 nm": 47, "550 nm": 43, "633 nm": 61, "650 nm": 63}, "permittivity_at_633_nm": {"ε1": -7.1, "ε2": 9.7}, "dip_in_reflectance": {"wavelength_nm": 530, "reflectance_percent": 41}, "interband_ε2": {"0.5 eV": 63, "0.75 eV": 39, "1 eV": 20, "1.25 eV": 30, "1.5 eV": 18, "2 eV": 9.1, "3 eV": 11, "5 eV": 7.0}, "plasmonic_quality_−ε1/ε2_at_633_nm": 0.73, "colour_CIELAB": {"L*": 75, "a*": 12, "b*": 1, "C*": 12}, "sunlight_absorbed_by_an_opaque_piece_percent": 36, "daylight_through_a_10_nm_film_percent": 41, "width_of_hyperbolic_range_eV": 0.0, "absorption_of_a_small_sphere_in_water_um2_per_um3": {"400 to 700 nm": 22, "700 to 1350 nm": 5.4}, "mean_interband_ε2_from_800_to_2500_nm": 32}, "structure": {"cell": {"a": 4.425, "c": 10.598}, "sites": [["Ca", "2g", 0, 0.5, 0.2354], ["Ni", "1a", 0, 0, 0], ["Cu", "1b", 0.5, 0.5, 0], ["Cu", "2g", 0, 0.5, 0.6395], ["Sn", "1c", 0.5, 0.5, 0.5], ["Sn", "1d", 0, 0, 0.5], ["Sn", "2g", 0, 0.5, 0.8795]], "relaxed_in": "r²SCAN", "starting_structure": "a calculated one from the Alexandria database"}, "ground_state": {"method": "r²SCAN", "program": "dft", "energy_above_hull_meV_per_atom": 45, "magnetic_order": "none"}, "notes_on_the_results": {"notes": ["The free electrons' plasma energy is 5.37 eV (6.1 across c and 3.5 along c). The plasmon is given for light polarised across c, where the crystal conducts best. With the transitions between bands, the lowest plasmon lies at 12.98 eV, where that polarisation's ε₁ rises through zero and ε₂, with the free electrons' part, is 0.54.", "Up to 8 eV, the mean ε₂ of the transitions between bands has local peaks of 31 at 1.3 eV and 12 at 2.6 eV. For light polarised across c, the ε₂ of the transitions between bands is already over 1 at 0.3 eV, the lowest energy that is looked at, so no onset is given. A clear window, in which it stays under 1 just above the plasmon, is looked for only where the plasmon lies under 5 eV.", "At 633 nm, by axis, ε is −9.1 + 9.2i across c and −2.9 + 11i along c. Depending on the polarisation, it reflects 67% across c and 50% along c, a contrast of 17 points.", "Between 0.5 and 5 eV, a small sphere of it in water absorbs with its most prominent peak at 2.20 eV, where its cross-section for each volume is 27 μm² per μm³ and ε is −3.7 + 8.4i for the polarisation that absorbs most. By 5 eV that cross-section has risen further, to 76. The sphere's plasmon needs ε₁ near −3.5 and a small ε₂.", "From 2.23 eV to 3.38 eV, ε₁ is negative for one polarisation and positive for another, and that is the widest of several such stretches. But to count as hyperbolic it has to be larger in size than ε₂ in both, and no such range is 0.05 eV wide. Within that stretch it comes nearest at 2.68 eV, where ε is −3.2 + 12i across c and 3.6 + 11i along c."]}, "run_times": {"this_property": ["r²SCAN single point with independent-particle optics (10 atoms, 294 k-points, 147-point k-mesh for the optics, 153 bands, k·p interpolation between the k-points): 2.8 min on 4 vCPUs (Intel Xeon)."]}}